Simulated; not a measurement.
{"formula": "Ca5Sn2As6", "space_group": "Pbam", "property": "point defect", "of": {"defect": "Sb on Sn's site"}, "method": {"name": "r²SCAN+rVV10 supercell at one k-point, searched from several starting structures in PBEsol, corrected for its size, and set against HSE06's band edges", "program": "VASP 6.6.1, with our DFT code for the band edges and the permittivity, and pydefect 0.10.1 for the correction"}, "notes": ["Charges from +1 to −1 were calculated, in a supercell of 78 atoms whose images lie 11.8 Å apart. There, at one mean-value k-point, away from Γ, VASP relaxed eleven defect structures with PBEsol, and then, with r²SCAN+rVV10, the best at each charge that the defect held. A relaxation stops, often at its first step in the second functional, once it is predicted to gain under 4 meV more in the first or 8 meV in the second, and that gain is counted. One that runs out of steps may have up to 50 meV left. The size correction (after Kumagai and Oba) uses a static permittivity of 18 to 21 by axis."], "caution": "Some of these results are doubtful; see the notes after them.", "values": {"host_band_gap_eV": 0.8, "stable_charges": [1, 0, -1], "transition_levels": [{"charges": "+1/0", "above_valence_band_eV": 0.5, "below_conduction_band_eV": 0.3}, {"charges": "0/-1", "above_valence_band_eV": 0.73, "below_conduction_band_eV": 0.07}], "formation_energy_with_fermi_level_at_valence_band_top_eV": {"+1": 0.36, "0": 0.86, "-1": 1.59}, "formation_energy_with_fermi_level_in_mid_gap_eV": 0.76, "growth_for_these_energies": {"favours_the_defect": "most", "chemical_potentials_from_elements_at_0_K_eV": {"Sb": 0.0, "Sn": -0.35}, "in_equilibrium_with": ["elemental Sb", "solid CaAs from the Materials Project", "solid Ca₂As₃ from the Materials Project"]}, "unpaired_electrons": {"+1": 0, "0": 1, "-1": 0}, "capture_of_a_carrier": {"charge_before": 0, "captures": "hole", "zero_phonon_line_eV": 0.5, "relaxation_energy_eV": 0.23, "mean_phonon_energy_meV": 21, "huang_rhys_factor": 10.8, "classical_barrier_to_nonradiative_capture_eV": 0.08, "emission_peak_if_radiative_eV": 0.27, "emission_width_at_300_K_eV": 0.26}}, "structure": {"cell": {"a": 11.806, "b": 13.577, "c": 4.124}, "sites": [["Ca", "2a", 0, 0, 0], ["Ca", "4g", 0.1234, 0.2396, 0], ["Ca", "4g", 0.128, 0.5656, 0], ["Sn", "4h", 0.2141, 0.8927, 0.5], ["As", "4g", 0.1259, 0.7982, 0], ["As", "4h", 0.0674, 0.3877, 0.5], ["As", "4h", 0.1693, 0.0808, 0.5]], "relaxed_in": "r²SCAN+rVV10", "starting_structure": "a calculated one from the Materials Project"}, "ground_state": {"method": "r²SCAN+rVV10", "program": "our DFT code", "energy_above_hull_meV_per_atom": 0, "magnetic_order": "none"}, "notes_on_the_results": {"notes": ["Aligned by the mean electrostatic potential, HSE06's valence-band top lies 0.14 eV below r²SCAN+rVV10's, and its conduction-band bottom 0.13 eV above r²SCAN+rVV10's, whose gap is 0.53 eV with the supercell's settings. These values leave out spin–orbit coupling, which hardly changes the ground state's gap. Unless it is said below, a deep level stays put while those edges move, so its depth changes by that edge's shift.", "At a charge of +1, it has 4 As at 2.58 to 2.66 Å, where Sn had 4 As at 2.58 to 2.64 Å. At a charge of 0, with one unpaired electron and 68% of the atoms' spin on three As and one Sb, it has 4 As at 2.62 to 2.74 Å, where Sn had 4 As at 2.58 to 2.64 Å. At a charge of −1, it has 4 As at 2.66 to 2.82 Å, where Sn had 4 As at 2.58 to 2.64 Å.", "At a charge of 0 the defect can capture a hole from the valence-band top, which frees 0.50 eV. The atoms then move, by 2.6 amu^½ Å in mass-weighted distance, and give 0.23 eV to phonons, so the emission peaks at 0.27 eV. Of that relaxation, 0.06 eV is the correction for the cell's size, mostly for the ions' polarisation beyond it. The motion and its forces are only those within the cell. By the forces that set off that motion, the phonons' mean energy is 21 meV, and so the Huang–Rhys factor is 11. That makes the band 0.16 eV wide at half its height in the cold, and 0.26 eV at 300 K. The two states' parabolas cross 0.08 eV up, which is the classical barrier to capture without light. Any error in HSE06's gap passes into these energies. Stiff modes rule the phonons' mean energy, so the Huang–Rhys factor is a lower bound. In our tests in GaN, this method's emission peaks were 0.15 to 0.9 eV too low.", "The level (0/−1) lies inside r²SCAN's own conduction band, and would leave the gap if it moved with that edge to HSE06's. The level (0/−1) lies so near the conduction-band bottom that the charge −1 may not be stable. The charge 0 is stable by only 0.12 eV, which is within this method's error, so it may not be stable at all. Only the nearest neighbours are listed, so longer bonds may be left out.", "The remaining notes are on the crystal's structure and ground state.", "At its size, the gap in r²SCAN+rVV10 is typically 20 to 40% too narrow, by our tests, and can be under half the real one."], "on_the_method": {"known_error": "Twenty donors' levels were 0.15 eV from measured ones on average, but the seven deeper than 0.1 eV were 0.4 off and the worst 1.4; formation energies were 0.5 eV off for Schottky and Frenkel pairs, nearly all in halides, and a like calculation of neutral oxygen vacancies was 0.8 eV off."}}, "run_times": {"this_property": ["Our DFT code, r²SCAN single point (26 atoms, 20 k-points): 49 s on 4 vCPUs (AMD EPYC).", "Our DFT code, r²SCAN single point (26 atoms, 72 k-points): 22 s on 16 vCPUs (AMD EPYC).", "Our DFT code, r²SCAN single point with band energies, 2 runs (26 atoms, 40 k-points): 20 s (bands at 21 k-points) and 45 s (bands at 75 k-points) on 16 vCPUs (AMD EPYC).", "Our DFT code, HSE06 single point with band energies (26 atoms, 24 k-points, bands at 7 k-points): 7.2 min on 32 vCPUs (AMD EPYC).", "Our DFT code, r²SCAN single point with band energies (26 atoms, 32 k-points, bands at 4 k-points): 47 s on 4 vCPUs (AMD EPYC).", "Our DFT code, r²SCAN DFPT Γ-point phonons, permittivity and Born charges with their ground state (26 atoms, 72 k-points, further k-points of its own for the field's response): 9.7 min on 16 vCPUs (AMD EPYC).", "pydefect, finite-size charge corrections, 12 runs: 2 to 4 s each on 4 vCPUs (AMD EPYC), summing to 33 s.", "Its runs, timed or not, include those on the perfect crystal, and any on an element, but not those behind its hull of competing phases."]}}